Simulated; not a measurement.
{"formula": "Co6GeSi", "space_group": "P4/mmm", "property": "band gap", "method": {"name": "HSE06, without phonons or spin–orbit coupling", "program": "dft", "known_error": "In our tests HSE06 and r²SCAN disagreed on which magnets are half-metals, as on Co₂MnSi and Co₂FeSi, and we have no test of one spin's gap against measurement."}, "notes": ["HSE06 exaggerates a metal's splitting of the spins, and can make a half-metal of one that really has no such gap, or no moments.", "The remaining notes are on the crystal's structure and ground state.", "r²SCAN puts the magnetic metals Cr, Fe and Co too low in energy beside many of their compounds, so one that has been made can seem unstable, most of all where that element is among its competing phases.", "r²SCAN can give a metal moments that are too large, or that the real one lacks, and can choose the wrong order."], "structure": {"cell": {"a": 3.951, "c": 5.632}, "sites": [["Co", "1a", 0, 0, 0], ["Co", "1d", 0.5, 0.5, 0.5], ["Co", "4i", 0, 0.5, 0.2435], ["Ge", "1b", 0, 0, 0.5], ["Si", "1c", 0.5, 0.5, 0]], "relaxed_in": "r²SCAN", "starting_structure": "a calculated one from the Open Quantum Materials Database"}, "values": {"band_gap_eV": 0.0, "gap_of_one_spin_eV": 0.92}, "ground_state": {"method": "r²SCAN", "program": "dft", "energy_above_hull_meV_per_atom": 15, "band_gap_eV": 0.0, "magnetic_order": "ferromagnetic"}, "notes_on_the_results": {"notes": ["It is a half-metal in HSE06: the minority spin has a gap of 0.92 eV, with the Fermi level about 0.6 eV above the gap's lower edge.", "In r²SCAN it isn't a half-metal."]}, "run_times": {"this_property": ["HSE06 single point with band energies (8 atoms, 245 k-points, bands at 11 k-points, spin-polarised): 11 min on 16 vCPUs (AMD EPYC).", "HSE06 single point (8 atoms, 245 k-points, spin-polarised): 6.0 min on 16 vCPUs (AMD EPYC).", "Together these used 4.6 vCPU-hours."]}}